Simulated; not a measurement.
{"formula": "RuIr", "space_group": "Pmma", "property": "Mössbauer parameters", "of": {"nucleus": "193Ir"}, "method": {"name": "r²SCAN", "program": "dft", "known_error": "These runs use's own PAW data, which differ from the ground state's."}, "notes": ["Spin–orbit coupling is left out, which can move the gradients at and beside Ir. In our tests it moved some heavy elements' by next to nothing, and Bi's in Bi₂Se₃ by over half."], "structure": {"cell": {"a": 4.317, "b": 2.718, "c": 4.718}, "sites": [["Ru", "2e", 0.25, 0, 0.1654], ["Ir", "2f", 0.25, 0.5, 0.6676]], "relaxed_in": "r²SCAN", "starting_structure": "a calculated one from the Alexandria database"}, "values": {"sites": {"Ir": {"isomer_shift_mm_per_s": 0.71, "quadrupole_splitting_mm_per_s": 0.09, "Vzz_1e21_V_per_m2": 0.54, "asymmetry": 0.38, "Vzz_axis": "along b (towards a neighbouring Ir)"}}}, "ground_state": {"method": "r²SCAN", "program": "dft", "energy_above_hull_meV_per_atom": 0, "magnetic_order": "none"}, "notes_on_the_results": {"notes": ["The parameters are for atoms at rest. Velocities are for the γ ray of 73 keV. The splitting has the sign of eQVzz, for the ground level's tabulated quadrupole moment Q of +751 mb (Stone, IAEA, INDC(NDS)-0833, 2021).", "At Ir, a coarser mesh of k-points changes the quadrupole splitting by 0.01 mm/s.", "By Löwdin's projections in the DFT code, Ir's d orbitals hold 7.81 electrons, and dxy + dx²−y² − (dxz + dyz)/2 − dz² is −0.02, with z along the axis of Vzz. These counts move charge from anions to cations, so they compare only between sites with like neighbours, and to about 0.03 electron. A positive imbalance makes Vzz more positive, but uneven p orbitals, which aren't counted, often outweigh it.", "The isomer shift is against Ir metal, from the density at the nucleus by a straight line that is fitted to the measured shifts of 7 sites. So few sites make the known error itself unsure, and five of them are complex ions, which we calculated in salts of our own choice."]}, "run_times": {"this_property": ["r²SCAN single point with electric field gradients (4 atoms, 17,748 k-points): 3.9 min on 4 vCPUs (Intel Xeon).", "r²SCAN single point with electric field gradients on a coarser k-mesh as a check (4 atoms, 7,056 k-points): 76 s on 4 vCPUs (Intel Xeon).", "r²SCAN single point (4 atoms, 3,740 k-points): 27 s on 4 vCPUs (AMD EPYC).", "Together these used 23 vCPU-minutes."]}}